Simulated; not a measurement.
{"formula": "Cs2As2OF10", "space_group": "P2_1/m", "property": "refractive index and optical absorption", "method": {"name": "r²SCAN by independent particles, moved to HSE06's gap, without excitons, local fields, phonons or spin–orbit coupling", "program": "dft", "known_error": "In our tests on 54 crystals with direct gaps over 1.2 eV, it missed the refractive index measured below the gap by 3% on average, while Abbe numbers were about a quarter too high, and absorption near the edge was often only half the measured."}, "notes": ["The onsets share the error of HSE06's gap. In our tests on 19 crystals other than halides to which it gave over 6 eV, HSE06 missed the measured gap, mostly an edge of absorption, by 0.65 eV on average, and was usually too narrow.", "The remaining notes are on the crystal's structure and ground state.", "The gap of a halide in r²SCAN is typically 25 to 35% too narrow, by our tests."], "values": {"refractive_index_at_long_wavelengths": 1.45, "electronic_permittivity": 2.09, "refractive_index_at_589_nm": 1.45, "refractive_index_at_589_nm_by_polarisation": {"along b": 1.45, "at 3° from a": 1.45, "nearly perpendicular to the ab plane": 1.46}, "birefringence_at_long_wavelengths": 0.014, "birefringence_at_589_nm": 0.015, "abbe_number": 89, "onset_of_direct_absorption_at_1_per_μm_eV": 7.12, "onset_above_band_gap_eV": 0.34, "onset_of_direct_absorption_at_10_per_μm_eV": 8.43, "direct_absorption_at_589_nm_per_μm": 0, "efficiency_of_an_ideal_solar_cell_0.5_μm_thick_by_direct_absorption_percent": 0.0}, "structure": {"cell": {"a": 5.596, "b": 10.686, "c": 9.134, "beta": 104.79}, "sites": [["Cs", "4f", 0.1812, 0.0138, 0.2536], ["As", "2e", 0.2747, 0.25, 0.6147], ["As", "2e", 0.4885, 0.25, 0.981], ["O", "2e", 0.5037, 0.25, 0.7888], ["F", "2e", 0.0215, 0.25, 0.6923], ["F", "2e", 0.0658, 0.25, 0.4344], ["F", "2e", 0.4872, 0.25, 0.173], ["F", "2e", 0.5115, 0.25, 0.5226], ["F", "4f", 0.2664, 0.0846, 0.6079], ["F", "4f", 0.2623, 0.133, 0.9528], ["F", "4f", 0.2809, 0.6352, 0.9778]], "relaxed_in": "r²SCAN", "starting_structure": "a calculated one from the Materials Project"}, "ground_state": {"method": "r²SCAN", "program": "dft", "energy_above_hull_meV_per_atom": 3, "magnetic_order": "none"}, "notes_on_the_results": {"notes": ["Every transition is moved up by 1.40 eV, which makes the least direct gap 6.79 eV, as in HSE06. That is also its band gap, to within 0.02 eV.", "The transition across r²SCAN's least direct gap, at Γ, is weak: its Kane energy 2|p|²/m is 0.14 eV, as a mean over polarisations. That is summed over the 2 transitions within about 0.03 eV of the lowest. The first transition at that point whose mean Kane energy is 1 eV or more lies 1.35 eV higher.", "Direct absorption that is under 1 per μm, but can still matter in a thick piece, begins at the least direct gap of 6.79 eV.", "Some polarisation reaches 1 per μm at 6.86 eV, and at 8.22 eV all of them do, a spread of 1.36 eV. The first polarisation lies along b and the last along b, 0° apart. In between, the strongest absorption falls back to 0.37 per μm, at 8.02 eV.", "Up to 14 eV, the mean ε₂, smoothed, has 5 peaks, of which the lowest in energy and the most prominent are 1.3 at 8.8 eV, 0.61 at 10.4 eV, 2.2 at 12.8 eV and 2.2 at 13.7 eV."]}, "run_times": {"this_property": ["HSE06 single point with band energies (30 atoms, 12 k-points, bands at 7 k-points): 42 s on 16 vCPUs (AMD EPYC).", "r²SCAN single point with independent-particle optics, 2 runs (30 atoms, 36 k-points): 21 s (1 k-point for the optics, 64 empty bands) and 4.8 min (105 empty bands) on 16 vCPUs (AMD EPYC).", "Together these used 93 vCPU-minutes."]}}